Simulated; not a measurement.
{"formula": "C24H26N4Ni2O16", "space_group": "P-1", "property": "band gap", "method": {"name": "HSE06, without phonons or spin–orbit coupling", "program": "dft", "known_error": "In our tests on 44 magnetic insulators of 3d metals, HSE06 missed the measured gap, mostly an edge of absorption, by 0.7 eV on average, and was usually too wide."}, "notes": ["Excitations within a partly filled d shell can absorb light far below this gap.", "Coordinates of k are in the reciprocal axes of the conventional cell.", "The remaining notes are on the crystal's structure and ground state.", "r²SCAN+rVV10 can choose the wrong magnetic order, or give one to a crystal that really has none."], "structure": {"cell": {"a": 7.53, "b": 10.08, "c": 10.686, "alpha": 105.96, "beta": 105.54, "gamma": 109.29}, "sites": [["N", "2i", 0.0751, 0.2577, 0.2061], ["N", "2i", 0.3969, 0.9107, 0.6601], ["H", "2i", 0.0223, 0.3835, 0.7067], ["H", "2i", 0.0788, 0.049, 0.7445], ["H", "2i", 0.1362, 0.8937, 0.3447], ["H", "2i", 0.1904, 0.5857, 0.9557], ["H", "2i", 0.1985, 0.5725, 0.483], ["H", "2i", 0.1649, 0.2684, 0.9363], ["H", "2i", 0.3577, 0.9884, 0.8467], ["H", "2i", 0.3733, 0.3325, 0.9138], ["H", "2i", 0.4056, 0.8329, 0.4631], ["H", "2i", 0.4121, 0.5951, 0.7122], ["H", "2i", 0.4018, 0.5225, 0.1163], ["H", "2i", 0.4528, 0.3662, 0.7283], ["H", "2i", 0.4475, 0.3072, 0.1239], ["Ni", "2i", 0.3653, 0.127, 0.2469], ["C", "2i", -0.0045, 0.4847, 0.7317], ["C", "2i", 0.0546, 0.7247, 0.8974], ["C", "2i", 0.0815, 0.9806, 0.5335], ["C", "2i", 0.0885, 0.5956, 0.8692], ["C", "2i", 0.1269, 0.4914, 0.3737], ["C", "2i", 0.1475, 1.0047, 0.6767], ["C", "2i", 0.1581, 0.8575, 0.0395], ["C", "2i", 0.1641, 0.3624, 0.3435], ["C", "2i", 0.1768, 0.9168, 0.456], ["C", "2i", 0.2963, 0.338, 0.4605], ["C", "2i", 0.304, 0.9694, 0.7356], ["C", "2i", 0.3306, 0.8833, 0.5217], ["O", "2i", 0.0987, 0.8428, 0.1359], ["O", "2i", 0.1002, 0.1328, 0.1648], ["O", "2i", 0.302, 0.9753, 0.0534], ["O", "2i", 0.318, 0.4112, 0.5833], ["O", "2i", 0.3132, 0.3334, 0.9859], ["O", "2i", 0.3785, 0.2491, 0.433], ["O", "2i", 0.4781, 0.6316, 0.1789], ["O", "2i", 0.4698, 0.6965, 0.7888]], "relaxed_in": "r²SCAN+rVV10", "starting_structure": "a measured one from the Crystallography Open Database"}, "values": {"band_gap_eV": 3.56, "gap_type": "direct", "valence_top_at": "zone-boundary point k = (0.5, −0.5, 0)", "conduction_bottom_at": "zone-boundary point k = (0.5, −0.5, 0)", "least_direct_gap_eV": 3.56}, "ground_state": {"method": "r²SCAN+rVV10", "program": "dft", "energy_above_hull_meV_per_atom": 219, "band_gap_eV": 2.11, "magnetic_order": "antiferromagnetic"}, "notes_on_the_results": {"notes": ["The valence bands are as high at the zone-boundary point k = (0.5, 0, −0.5), to within 0.01 eV.", "The remaining notes are on the crystal's structure and ground state.", "Its volume ends 7% smaller than in the measured structure from which it began. The calculation leaves out thermal and zero-point expansion."]}, "run_times": {"this_property": ["HSE06 single point with band energies (72 atoms, 12 k-points, bands at 9 k-points, spin-polarised): 2.3 min on 32 vCPUs (AMD EPYC)."]}}